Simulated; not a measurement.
{"formula": "Nd2H2SeS", "space_group": "P-3m1", "property": "relaxed structure and formation energy", "method": {"name": "r²SCAN", "program": "our DFT code", "known_error": "On compounds of trivalent lanthanides with 4f in the core in our tests, it missed measured volumes by 1.5% and five formation enthalpies by 0.1 eV per atom on average. Its competing phases and elements may have used any of our builds. Put on one zero, their energies agreed within 0.13 meV per atom in nine of ten, but about one magnetic run in fifty ended in another state."}, "notes": ["A learned potential took the relaxation's first steps, and DFT finished it. No distortion of lower symmetry was looked for, except any that an order of spins or orbitals brings, so the crystal may be unstable against one.", "The hull is built from a list of measured and predicted phases of these elements, in the same method. Most of those were relaxed by a learned potential and then loosely by DFT, which in a few left the potential's cell as it was.", "The formation energy leaves out zero-point energy, which matters with so much hydrogen.", "Our list of phases has no other structure of this formula, so none was compared.", "Nd is calculated as trivalent, with its 4f electrons held in the core, so their moment and levels are left out. Its PAW file is pslibrary's, regenerated with an added f projector that was set by agreement with VASP.", "Holding 4f in the core leaves false steps in formation energy from one lanthanide to the next. The energy above the hull mostly cancels these steps. A frozen 4f shell overstates the lanthanides' contraction. In our r²SCAN tests against measured cells, insulators' volumes were typically 2% too large with Pr or Nd and 1 to 2% too small with Dy to Tm, against 0.5% too large with Y, La or Lu.", "The gap in r²SCAN is usually too narrow, but the 4f levels that are left out, above all Pr's and Tb's, can really lie inside a wide gap, and make the real one narrower still."], "structure": {"cell": {"a": 3.973, "c": 7.801}, "sites": [["Nd", "2d", "1/3", "2/3", 0.2586], ["H", "2d", "1/3", "2/3", 0.7428], ["Se", "1a", 0, 0, 0], ["S", "1b", 0, 0, 0.5]], "relaxed_in": "r²SCAN", "before_relaxation": {"source": "a calculated one from the Alexandria database", "space_group": "P-3m1", "cell": {"a": 3.975, "c": 7.784}, "sites": [["Nd", "2d", "1/3", "2/3", 0.2591], ["H", "2d", "1/3", "2/3", 0.7433], ["Se", "1a", 0, 0, 0], ["S", "1b", 0, 0, 0.5]]}}, "values": {"formation_energy_eV_per_atom": -1.716, "energy_above_hull_meV_per_atom": 1, "band_gap_eV": 2.45, "gap_is_direct": true, "least_direct_gap_eV": 2.45, "density_g_per_cm3": 6.25, "volume_Å3_per_atom": 17.77, "magnetic_order_without_4f_moments": "none", "dimensions_of_bonding": 3, "is_polar": false, "nearest_neighbours_Å": {"Nd–H": 2.29, "Nd–S": 2.97, "H–Se": 3.05}, "neighbours": {"Nd": "3 H at 2.29 Å, 3 S at 2.97 Å and 3 Se at 3.05 Å", "H": "3 Nd at 2.29 Å", "Se": "6 H at 3.05 Å and 6 Nd at 3.05 Å", "S": "6 Nd at 2.97 Å"}, "shortest_distances_of_other_pairs_Å": {"Nd–Nd": 3.97}, "lowest_mixture_of_other_formulas": [{"formula": "NdHS", "space_group": "P6_3/mmc", "share_of_atoms": 0.5, "formation_energy_eV_per_atom": -1.767, "structure_is_by_analogy": true}, {"formula": "NdHSe", "space_group": "P6_3/mmc", "share_of_atoms": 0.5, "formation_energy_eV_per_atom": -1.667, "structure_is_from": "the Materials Project"}], "energy_above_that_mixture_meV_per_atom": 1}, "notes_on_the_results": {"notes": ["Through its 3 H, 3 Se and 3 S, Nd shares faces with 6 Nd, edges with 6 Nd, and corners with 6 Nd.", "The formation energy is relative to double hcp Nd, H₂ molecules, trigonal Se and orthorhombic S₈.", "No moments survive from a start with parallel spins.", "The band gap is direct, at Γ."]}, "run_times": {"relaxation_and_ground_state": ["The learned potential PET-OMat, first guess at the structure, which DFT may not use (6 atoms): 11 s on 4 vCPUs (AMD EPYC).", "Our DFT code, r²SCAN single point, 2 runs (6 atoms): 12 s (108 k-points, spin-polarised) and 13 s (450 k-points) on 4 vCPUs (Intel Xeon).", "Our DFT code, r²SCAN relaxation (6 atoms, 108 k-points, 5 steps): 9 s on 4 vCPUs (Intel Xeon).", "Our DFT code, r²SCAN single point with band energies, 2 runs (6 atoms, 108 k-points): 3 s (bands at 3 k-points) and 7 s (bands at 69 k-points) on 4 vCPUs (Intel Xeon).", "Together these used 3.7 vCPU-minutes."]}}